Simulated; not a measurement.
{"formula": "Ca2AlF8", "space_group": "C2/m", "property": "band gap and magnetic moments under pressure", "method": {"name": "r²SCAN, from cells of slightly less and more volume with the shape and atoms relaxed, at 0 K", "program": "dft", "known_error": "In our tests of r²SCAN on nine mostly stiff crystals without moments, the gap's dE/d ln V was on average 1.0 eV from the measured one and its dE/dP 7 meV per GPa, though a soft crystal's error per GPa can be many times that, and those tests say nothing of a magnet's slopes."}, "notes": ["The remaining notes are on the crystal's structure and ground state.", "Where the moments lie on non-metals, the gap in r²SCAN can be far narrower than a hybrid functional's.", "r²SCAN can choose the wrong magnetic order, or give one to a crystal that really has none."], "caution": "The crystal's structure or ground state is in some doubt; see the notes after the results.", "values": {"gap_slope_with_pressure_meV_per_GPa": -40.2, "gap_slope_with_log_volume_eV": 2.75, "least_direct_gap_slope_with_log_volume_eV": 2.75, "log_moment_slope_with_log_volume": 0.02, "hydrostatic_bulk_modulus_GPa": 68.3}, "structure": {"cell": {"a": 9.584, "b": 7.031, "c": 4.5, "beta": 114.14}, "sites": [["Ca", "4i", 0.3396, 0, 0.6265], ["Al", "2a", 0, 0, 0], ["F", "4i", 0.0946, 0, 0.7158], ["F", "4i", 0.4028, 0, 0.1799], ["F", "8j", 0.133, 0.1766, 0.2366]], "relaxed_in": "r²SCAN", "starting_structure": "a calculated one from the Alexandria database"}, "ground_state": {"method": "r²SCAN", "program": "dft", "energy_above_hull_meV_per_atom": 61, "band_gap_eV": 0.54, "magnetic_order": "ferromagnetic", "kind_of_order_is_decided_in_this_method": false}, "notes_on_the_results": {"notes": ["With 2% less and more volume (steps of 0.02 in ln V), and the shape and atoms relaxed, in the same magnetic order, the pressure changes by +1.46 and −1.27 GPa, which is a bulk modulus of 68.3 GPa. Each 1% of volume changes a by 0.56%, b by 0.35% and c by 0.20%, and the angles too.", "The r²SCAN gap changes by −52 meV when squeezed and by +58 meV when stretched, so dE/d ln V is 2.75 eV and dE/dP is −40.2 meV per GPa.", "The least direct gap changes by −51 meV when squeezed and by +59 meV when stretched, so its dE/d ln V is 2.75 eV and its dE/dP is −40.3 meV per GPa.", "The integral of the spin density's size, which is 0.10 μB per atom, changes by −0.04% when squeezed and by +0.03% when stretched, so d ln m/d ln V is 0.02. The net moment doesn't change.", "The remaining notes are on the crystal's structure and ground state.", "The magnetic order is undecided, since the lowest states are too close to rank with confidence."]}, "run_times": {"this_property": ["r²SCAN relaxation in a fixed cell, 9 runs (11 atoms, 288 k-points, spin-polarised): from 15 s (3 steps) to 45 s (5 steps) on 16 vCPUs (AMD EPYC), summing to 3.3 min.", "r²SCAN single point with band energies, 3 runs (11 atoms, 288 k-points, spin-polarised): from 8 s to 19 s (both of those: bands at 83 k-points) on 16 vCPUs (AMD EPYC), summing to 40 s.", "Together these used 64 vCPU-minutes."]}}